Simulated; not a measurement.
{"formula": "CdZn4Se4S", "space_group": "Imm2", "property": "point defect", "of": {"defect": "Li on Cd's site"}, "method": {"name": "HSE06 supercell at one k-point, with the atoms held where r²SCAN left them after a search in PBEsol, and corrected for its size", "program": "VASP 6.6.1, with our DFT code for the band gap and the permittivities, and pydefect 0.10.1 for the correction", "known_error": "Only two deep acceptors' levels were checked, which were 0.06 and 0.13 eV deeper than measured; it binds localised holes less deeply than our study in r²SCAN, by up to 2 eV in the widest gaps."}, "notes": ["Charges from +1 to −1 were calculated, in a supercell of 50 atoms whose images lie 9.9 Å apart. There, at one mean-value k-point, away from Γ, VASP relaxed ten defect structures with PBEsol, and then, with r²SCAN, the best at each charge that the defect held. A relaxation stops, often at its first step in the second functional, once it is predicted to gain under 4 meV more in the first or 8 meV in the second, and that gain is counted. One that runs out of steps may have up to 50 meV left. The size correction (after Kumagai and Oba) uses a static permittivity of 9.5.", "Only the nearest neighbours are listed, so longer bonds may be left out.", "A shallow level's depth isn't the hybrid's own, since the model takes its mass and permittivity from the study in r²SCAN.", "The remaining notes are on the crystal's structure and ground state.", "The gap in r²SCAN is typically 20 to 30% too narrow, by our tests."], "values": {"host_band_gap_eV": 2.3, "stable_charges": [0, -1], "further_charges_may_be_stable": true, "transition_levels": [{"charges": "0/-1", "above_valence_band_eV": 0.07, "below_conduction_band_eV": 2.23, "kind": "shallow acceptor"}]}, "structure": {"cell": {"a": 4.03, "b": 20.11, "c": 5.722}, "sites": [["Cd", "2a", 0, 0, 0], ["Zn", "4d", 0, 0.203, 0.0213], ["Zn", "4d", 0, 0.4007, 0.0198], ["Se", "4d", 0, 0.105, 0.2758], ["Se", "4d", 0, 0.3016, 0.2743], ["S", "2b", 0, 0.5, 0.2309]], "relaxed_in": "r²SCAN", "starting_structure": "a calculated one from the Materials Project"}, "ground_state": {"method": "r²SCAN", "program": "our DFT code", "energy_above_hull_meV_per_atom": 13, "magnetic_order": "none"}, "notes_on_the_results": {"notes": ["VASP then ran HSE06 on two of the defect's structures and on the perfect cell, with the atoms held. Those are the states that were stable in r²SCAN or might become so, and the hybrid hasn't tested any other charge. The valence-band top is the perfect cell's highest level, moved by r²SCAN's step from its k-point to the true top, and the gap of 2.3 eV is HSE06's by our DFT code.", "As the Fermi level rises through the gap, the defect's charge goes from 0 to −1. (0/−1) is shallow: no deeper state of its hole was found, and a hydrogen-like model with a calculated band mass of 0.47 free-electron masses binds it by roughly 0.071 eV. No positive state was found to be stable in the gap (but no starting structure put a second hole into the first one's distortion).", "Counting from the valence-band top, the study from r²SCAN's energies, in the same gap, has (0/−1) at 0.22 eV. That study's energy at a charge of 0 isn't plain r²SCAN's, whose self-interaction tends to spread a carrier. The trapped hole's energy is taken from its orbital, as calculated in the same structure without that carrier.", "At a charge of −1, it has 2 S at 2.44 Å and 2 Se at 2.55 Å, where Cd had 2 S at 2.54 Å and 2 Se at 2.64 Å."]}, "run_times": {"this_property": ["Our DFT code, r²SCAN single point (10 atoms, 40 k-points): 6 s on 4 vCPUs (AMD EPYC 9R45).", "Our DFT code, HSE06 single point (10 atoms, 48 k-points): 54 s on 16 vCPUs (Intel Xeon).", "Our DFT code, r²SCAN single point with band energies (10 atoms, 100 k-points, bands at 4 k-points): 33 s on 4 vCPUs (Intel Xeon Platinum 8259CL).", "Our DFT code, r²SCAN DFPT Γ-point phonons, permittivity and Born charges with their ground state (10 atoms, 60 k-points, 405-point k-mesh for the density and further k-points of its own for the field's response): 6.5 min on 4 vCPUs (Intel Xeon 6975P-C).", "pydefect, finite-size charge corrections, 14 runs: 2 to 3 s each on 4 vCPUs (AMD EPYC), summing to 34 s.", "Its runs, timed or not, include those on the perfect crystal, and the semilocal search for the defect's structures."]}}